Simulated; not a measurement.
{"film": "amorphous In–Ga–Zn oxide (In:Ga:Zn = 1:3:6)", "defect": "one added H", "method": "Plane-wave PAW DFT in VASP 6.6.1, with the potentials In_d, Ga_d_GW, Zn, O and H, at 450 eV, in a periodic amorphous cell of about 72 metal atoms, made self-consistent at the one k-point (¼, ¼, ¼). Each run begins with a rough one in PBEsol, which in a charged cell gives a BRMIX warning, as it starts from neutral atoms. Every run is a single point at a structure that r²SCAN relaxed in our DFT code, in a cell that a learned potential had quenched. A defect's structure is a minimum from a search about one site. It needn't be the lowest there, nor its charge the stable one. The cell has one defect for about 100 O, and a uniform background cancels any charge. Its O are matched to the perfect film's by the least movement, which also names any vacant site, and a distance from the defect is from the nearest of that site and its H. r²SCAN and LAK are meta-GGAs, and HSE06 is a screened hybrid. A shift is a core electron's binding energy, as XPS sees it, less its element's mean in the perfect cell. An initial-state shift has no hole, and is that of the depth of r²SCAN's 1s level, for the metals too. A shift with the hole comes from the cost in total energy of taking an electron from one atom's O 1s, In 3d, Ga 2p or Zn 2p shell and out of the cell, while the valence electrons relax, without spin, and the atoms and the other core electrons are held. That cost less the 1s level's depth is set against its mean over eight O, or two atoms of that metal, drawn at random from the perfect cell, and the difference is added to the initial-state shift. A defect's cell is aligned with the perfect one on the levels of the half of the atoms that lie furthest from the defect. The atoms described are any hydroxyl's O, the nearest metal to any H on metal and, where electrons are trapped, the nearby metal or pair of metals whose spheres gain most s electrons in r²SCAN. Beside an H, those must also match the metals that hold the electrons in our DFT code. If that leaves no O or no metal, the most changed one is added, which is that within 4 Å whose 1s level the defect moves most, up or down. In, Ga and Zn count as bonded to O within 2.65, 2.35 and 2.5 Å, and to H within 2.45, 2.2 and 2.25, and H to O within 1.3.", "film's_making": "The film is modelled by 8 cubic, periodic and stoichiometric cells of 154 atoms, with no surface and no hydrogen of their own. A learned potential cooled each from a melt, at 10 K/ps from 1,900 to 700 K, at no pressure. r²SCAN relaxed the cells to zero pressure, though a cube keeps a shear stress of about 1 GPa, and aged them: it put a vacancy (neutral, and +2) or a proton at each O, or a hydride beside each metal atom, relaxed, undid that and relaxed again, and kept any form that was over 0.04 eV lower with no O–O or metal–metal bond. A wider search can still find lower ones. A sputtered or ALD film isn't made so, and its structure may differ.", "known_errors": "An initial-state shift can have the wrong sign beside a defect: in our first 450 or so defects, r²SCAN's hole added 0.4 to 1.0 eV at a hydroxyl, and took 0.3 to 1.0 eV from a metal with trapped electrons, 0.2 ± 0.1 from a hydride's metal and 0.1 ± 0.2 from an O beside a vacancy. Beside a charged defect that was alone, with no free carriers, the shifts would be roughly 0.2 eV higher for each positive charge and lower for each negative one, which can be 100% of them, and that isn't added. The few drawn atoms leave the zero of the shifts with a hole unsure by about 0.04 eV, or 8% of a shift of 0.5 eV. In five defects' cells, a cutoff of 600 eV or four k-points moved r²SCAN's shifts by at most 0.01 eV, or 2% of their mean size. Between gases, such shifts were within about 5% of those of PySCF with all electrons, though each metal had only two or three gases. No larger cell was tried, and no second code has repeated a film.", "lab_check": "Against hydroxyls' measured O 1s shifts in eight crystalline hydroxides and oxyhydroxides, r²SCAN's were 14% (0.16 eV) off on average, mostly too small, which passes our bar of 25%. LAK's and HSE06's were 12% off. In amorphous InGaZnO₄, ZnGa₂O₄ and ZnAl₂O₄, seven separations of O 1s from a metal's line, less the same in that metal's own oxide, were 92% (0.23 eV) off in r²SCAN, which misses that bar, though the sources themselves scatter by 0.1 to 0.3 eV. The shifts of metal–metal bonds in GaSe and InSe had the right sign and were 33% too small, but are too few for a test. No shift at a vacancy or a hydride was checked.", "series": "XPS shifts: added H atoms in amorphous In–Ga–Zn oxide (In:Ga:Zn = 1:3:6)", "cell": {"name": "cell 1, site 139", "atoms_with_no_defect": "In7 Ga21 Zn42 O84", "side_Å": 12.53, "film's_density_g/cm³": 5.44}, "charge": "−1", "hydrogen_is": "H on metal", "atoms_within_4_Å_of_the_defect_or_described_below,_by_their_numbers_in_this_cell,_xyz_in_Å": "H 154: 0.00 0.00 0.00; Ga 12: 1.24 -0.80 0.55; In 6: -2.34 0.06 -0.68; O 87: -1.56 1.99 -0.11; O 94: 2.66 0.44 0.24; O 106: -1.86 -1.95 -0.53; O 73: 1.14 -2.54 -0.04; Zn 28: -0.10 2.72 0.97; O 95: 1.30 -1.04 2.40; Ga 7: -0.27 -2.64 -1.26; Ga 20: 2.23 1.66 -1.21; O 119: 0.75 1.66 2.44; Ga 9: -0.04 0.02 3.13; O 112: 1.16 2.94 -0.53; O 98: 2.08 0.55 -2.57; O 139: -1.78 -0.51 2.89; O 100: -2.03 0.52 -2.72; O 109: 0.22 -1.95 -2.86; Zn 59: 2.67 1.43 2.00; O 125: -3.64 0.65 0.89; Ga 16: -3.04 2.42 0.92", "about_this_form": ["This form came from a search for H on metal, which usually isn't the lowest at this charge: in r²SCAN a hydroxyl beside a metal–metal bond is often lower."], "atoms": [{"line": "O 1s of atom 94", "is": "the most changed O within 4 Å", "neighbours_(and_how_many_O_each_metal_has)": "Ga at 1.91 Å (3 O), Ga at 1.94 Å (4 O), Zn at 2.02 Å (4 O), Zn at 2.04 Å (5 O)", "from_the_defect_Å": 2.7, "in_the_perfect_film": "Ga at 1.85 Å (4 O), Ga at 1.96 Å (4 O), Zn at 2.05 Å (4 O), Zn at 2.13 Å (5 O)", "moved_from_there_Å": 0.06, "initial-state_shift_in_r²SCAN_eV": 0.68, "of_which_the_change_from_the_perfect_film_eV": -0.24, "shift_with_the_hole_eV": {"r²SCAN": 0.77, "LAK": 0.79, "HSE06": 0.8}}, {"line": "Ga 2p of atom 12", "is": "the nearest metal to an H on metal", "neighbours": "O at 1.84, 1.87 and 1.91 Å; H at 1.57 Å; nearest metal Ga at 2.98 Å", "from_the_defect_Å": 1.57, "in_the_perfect_film": "O at 1.81, 1.85, 1.87 and 1.91 Å; nearest metal Zn at 2.79 Å", "moved_from_there_Å": 0.95, "initial-state_shift_in_r²SCAN_eV": 0.33, "of_which_the_change_from_the_perfect_film_eV": -0.18, "shift_with_the_hole_eV": {"r²SCAN": 0.19, "LAK": 0.22, "HSE06": 0.18}}], "other_atoms_within_4_Å": {"columns": "the atom (and its neighbours), its distance from the defect in Å, its initial-state shift in r²SCAN, and the change in that from the perfect film, in eV", "rows": ["In 6 (5 O and 1 H, was 5 O) 2.44 -0.06 0.16", "O 87 (InGaZn) 2.53 -0.69 -0.02", "O 106 (InGaZn) 2.75 -0.27 -0.01", "O 73 (Ga2Zn) 2.78 0.23 -0.11", "Zn 28 (4 O) 2.89 -0.62 0.11", "O 95 (Ga2Zn) 2.92 0.20 0.13", "Ga 7 (4 O) 2.94 -0.28 0.09", "Ga 20 (4 O) 3.03 -0.12 -0.09", "O 119 (GaZn3) 3.05 0.37 0.01", "Ga 9 (4 O) 3.13 0.33 0.04", "O 112 (Ga2Zn) 3.20 -0.06 0.00", "O 98 (Ga2) 3.35 -0.60 0.09", "O 139 (InGaZn) 3.43 -0.02 -0.01", "O 100 (InGaZn) 3.44 0.06 0.04", "O 109 (GaZn2) 3.47 -0.44 -0.01", "Zn 59 (4 O) 3.63 0.34 0.01", "O 125 (InGaZn) 3.81 -0.49 0.02", "Ga 16 (4 O) 3.99 -0.45 0.04"]}, "initial-state_shifts_in_r²SCAN_of_the_cell's_84_O": {"mean_change_from_the_perfect_film_of_the_12_within_4_Å_eV": -0.01, "greatest_eV": {"here": 0.85, "at_the_same_sites_in_the_perfect_film": 0.93}, "number_over_+0.8_eV": {"here": 1, "at_the_same_sites_in_the_perfect_film": 2}}, "rough_addition_to_the_shifts_beside_the_defect_if_it_were_alone,_with_no_background_or_free_carriers,_as_a_point_charge_in_the_film's_calculated_static_permittivity_eV": -0.23, "mean_seconds_for_one_hole_on_16_vCPUs,_with_the_last_two_starting_from_r²SCAN's_orbitals": {"the start in PBEsol": 240, "r²SCAN": 328, "LAK": 448, "HSE06": 2355}, "run_times": ["r²SCAN ground state, with core levels and field gradients, in VASP, 2 runs (154 to 155 atoms): 414 to 491 s each on 16 vCPUs (AMD EPYC, Intel Xeon).", "single points with a core hole in r²SCAN, then LAK, then HSE06, in VASP, 2 runs (155 atoms): 3,241 to 3,505 s each on 16 vCPUs (AMD EPYC, Intel Xeon).", "LAK ground state, with core levels and field gradients, in VASP (155 atoms): 684 s on 16 vCPUs (AMD EPYC).", "HSE06 ground state, with core levels and field gradients, in VASP (155 atoms): 3,233 s on 16 vCPUs (AMD EPYC)."]}